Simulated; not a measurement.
{"formula": "BaAuBi", "space_group": "I4_1md", "property": "relaxed structure and formation energy", "method": {"name": "r²SCAN+rVV10", "program": "our DFT code"}, "notes": ["A learned potential took the relaxation's first steps, and DFT finished it. No distortion of lower symmetry was looked for, except any that an order of spins or orbitals brings, so the crystal may be unstable against one.", "The values with spin–orbit coupling rest on a further run, with no atom moved. All the others leave it out. In our tests on six compounds, our DFT code and VASP differed by 0.01 eV per atom on average in the coupling's effect on the formation energy.", "The hull is built from a list of measured and predicted phases of these elements, in the same method. Most of those were relaxed by a learned potential and then loosely by DFT, which in a few left the potential's cell as it was.", "In our tests the cohesive energies of 22 transition metals missed by 0.4 eV per atom on average, and a compound carries its elements' errors in proportion.", "Without spin–orbit coupling, which lowers free atoms of Tl, Pb, Bi and Po, the cohesive energy is too high.", "The states at the Fermi level are averaged over about 0.1 eV.", "The formation energy is relative to bcc Ba, fcc Au and rhombohedral Bi."], "structure": {"cell": {"a": 4.807, "c": 16.996}, "sites": [["Ba", "4a", 0, 0, 0], ["Au", "4a", 0, 0, 0.4177], ["Bi", "4a", 0, 0, 0.5838]], "relaxed_in": "r²SCAN+rVV10", "before_relaxation": {"source": "a calculated one from the Alexandria database", "space_group": "I4_1md", "cell": {"a": 4.896, "c": 17.265}, "sites": [["Ba", "4a", 0, 0, 0], ["Au", "4a", 0, 0, 0.4175], ["Bi", "4a", 0, 0, 0.5836]]}}, "values": {"formation_energy_eV_per_atom": -0.855, "energy_above_hull_meV_per_atom": 64, "cohesive_energy_eV_per_atom": 3.72, "band_gap_eV": 0.0, "states_at_fermi_level_per_eV_per_atom": 0.12, "unenhanced_sommerfeld_coefficient_mJ_per_K2_per_mol_of_atoms": 0.28, "density_g_per_cm3": 9.19, "volume_Å3_per_atom": 32.73, "magnetic_order": "none", "formation_energy_with_spin_orbit_eV_per_atom": -0.837, "band_gap_with_spin_orbit_eV": 0.0, "states_at_fermi_level_with_spin_orbit_per_eV_per_atom": 0.1, "dimensions_of_bonding": 3, "is_polar": true, "nearest_neighbours_Å": {"Au–Bi": 2.79, "Ba–Au": 3.68}, "neighbours": {"Ba": "6 Au (4 at 3.68 and 2 at 3.73 Å) and 6 Bi (4 at 3.69 and 2 at 3.71 Å)", "Au": "3 Bi (2 at 2.79 and 1 at 2.82 Å) and 6 Ba (4 at 3.68 and 2 at 3.73 Å)", "Bi": "3 Au (2 at 2.79 and 1 at 2.82 Å) and 6 Ba (4 at 3.69 and 2 at 3.71 Å)"}, "lowest_mixture_of_other_formulas": [{"formula": "Ba3Au4Bi2", "space_group": "C2/m", "share_of_atoms": 0.643, "formation_energy_eV_per_atom": -0.825, "structure_is_from": "Alexandria"}, {"formula": "Ba2Bi3", "space_group": "Immm", "share_of_atoms": 0.238, "formation_energy_eV_per_atom": -0.952, "structure_is_from": "the Materials Project"}, {"formula": "BaAu2Bi2", "space_group": "P2_1/m", "share_of_atoms": 0.119, "formation_energy_eV_per_atom": -0.57, "structure_is_by_analogy": true}], "energy_above_that_mixture_meV_per_atom": -30}, "measured": ["Measured on BaBiAu (P63/mmc): volume 31.84 Å³/atom (diffraction)."], "notes_on_the_results": {"notes": ["The crystal lies 64 meV per atom above another structure of this formula, in space group P6_3/mmc. That structure has a formation energy of −0.918 eV per atom and 32.3 Å³ per atom, and is listed with 6 atoms in its primitive cell. On its own mesh of k-points, that structure's gap is zero in r²SCAN+rVV10.", "No lower state came from starting with parallel spins.", "It has no gap, as the valence and conduction bands overlap, by at least 0.34 eV.", "With spin–orbit coupling it has no gap, as the valence and conduction bands overlap by at least 0.08 eV. Without it there is none, as they overlap by at least 0.34 eV. The two overlaps come from different k-points, so a change in them needn't all be the coupling's."], "on_the_method": {"known_error": "On compounds with a large volume per atom in our tests, it missed measured formation enthalpies by 0.06 eV per atom and volumes by 1.7% on average. Its competing phases and elements may have used any of our builds. Put on one zero, their energies agreed within 0.13 meV per atom in nine of ten, but about one magnetic run in fifty ended in another state."}}, "run_times": {"relaxation_and_ground_state": ["The learned potential PET-MAD, first guess at the structure, which DFT may not use (6 atoms): 11 s on 4 vCPUs (AMD EPYC).", "Our DFT code, r²SCAN+rVV10 single point, 5 runs (6 atoms): from 15 s (243 k-points, light settings) to 29 s (243 k-points, spin-polarised, light settings) on 4 vCPUs (Intel Xeon), summing to 1.9 min.", "Our DFT code, r²SCAN+rVV10 relaxation (6 atoms, 243 k-points, 4 steps): 16 s on 16 vCPUs (Intel Xeon).", "Our DFT code, r²SCAN+rVV10 single point with band energies, 2 runs (6 atoms, 243 k-points): 19 s (bands at 348 k-points) and 20 s (bands at 127 k-points) on 16 vCPUs (Intel Xeon).", "Our DFT code, r²SCAN+rVV10 single point with band energies (6 atoms, 243 k-points, bands at 17 k-points): 25 s on 4 vCPUs (Intel Xeon).", "Our DFT code, r²SCAN+rVV10 single point with density of states (6 atoms, 147 k-points, 1,176-point k-mesh for the density of states): 38 s on 4 vCPUs (Intel Xeon).", "Our DFT code, r²SCAN+rVV10+SOC single point with density of states (6 atoms, 147 k-points, 1,176-point k-mesh for the density of states): 30 s on 16 vCPUs (Intel Xeon).", "Our DFT code, r²SCAN+rVV10+SOC single point with band energies (6 atoms, 147 k-points, bands at 11 k-points): 13 s on 16 vCPUs (Intel Xeon).", "Together these used 39 vCPU-minutes."]}}